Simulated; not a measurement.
{"formula": "MgCd3Te4", "space_group": "Amm2", "property": "point defect", "of": {"defect": "Al on Mg's site"}, "method": {"name": "HSE06 supercell at one k-point, with the atoms held where r²SCAN+rVV10 left them after a search in PBEsol, and corrected for its size", "program": "VASP 6.6.1, with our DFT code for the band gap and the permittivities, and pydefect 0.10.1 for the correction", "known_error": "Twenty donors' levels were 0.13 eV from measured ones on average, but the eight deeper than 0.1 eV were 0.3 off and the worst 1.2."}, "notes": ["Charges from +1 to −1 were calculated, in a supercell of 48 atoms whose images lie 12.2 Å apart. There, at one mean-value k-point, away from Γ, VASP relaxed ten defect structures with PBEsol, and then, with r²SCAN+rVV10, the best at each charge that the defect held. A relaxation stops, often at its first step in the second functional, once it is predicted to gain under 4 meV more in the first or 8 meV in the second, and that gain is counted. One that runs out of steps may have up to 50 meV left. The size correction (after Kumagai and Oba) uses a static permittivity of 9.5.", "Only the nearest neighbours are listed, so longer bonds may be left out.", "A shallow level's depth isn't the hybrid's own, since the model takes its mass and permittivity from the study in r²SCAN.", "The remaining notes are on the crystal's structure and ground state.", "The gap in r²SCAN+rVV10 is typically 20 to 30% too narrow, by our tests.", "With spin–orbit coupling a gap in r²SCAN+rVV10 is usually too narrow, so it needn't be nearer the real one than the gap without."], "structure": {"cell": {"a": 4.596, "b": 9.184, "c": 12.992}, "sites": [["Mg", "2a", 0, 0, 0], ["Cd", "2a", 0, 0, 0.498], ["Cd", "4e", 0.5, 0.2488, 0.249], ["Te", "2b", 0.5, 0, 0.1212], ["Te", "2b", 0.5, 0, 0.6239], ["Te", "4d", 0, 0.247, 0.8752]], "relaxed_in": "r²SCAN+rVV10", "starting_structure": "a calculated one, made by putting other elements into a structure from the Materials Project or the Crystallography Open Database and relaxing it with the learned potential PET-OMat"}, "values": {"host_band_gap_eV": 1.92, "stable_charges": [1, 0], "transition_levels": [{"charges": "+1/0", "above_valence_band_eV": 1.9, "below_conduction_band_eV": 0.02, "kind": "shallow donor"}]}, "ground_state": {"method": "r²SCAN+rVV10", "program": "our DFT code", "energy_above_hull_meV_per_atom": 2, "magnetic_order": "none"}, "notes_on_the_results": {"notes": ["VASP then ran HSE06 on two of the defect's structures and on the perfect cell, with the atoms held. Those are the states that were stable in r²SCAN or might become so, and the hybrid hasn't tested any other charge. The valence-band top is the perfect cell's highest level, moved by r²SCAN's step from its k-point to the true top, and the gap of 1.9 eV is HSE06's by our DFT code. These values leave out spin–orbit coupling, which narrows the ground state's gap by 0.25 eV.", "As the Fermi level rises through the gap, the defect's charge goes from +1 to 0. (+1/0) is shallow: no deeper state of its electron was found, and a hydrogen-like model with a calculated band mass of 0.13 free-electron masses binds it by roughly 0.02 eV. No negative state was found to be stable in the gap.", "Counting from the valence-band top, the study from r²SCAN+rVV10's energies, in the same gap, has (+1/0) shallow, about 0.02 eV from the conduction-band bottom by a hydrogen-like model.", "At a charge of +1, it has 4 Te at 2.66 Å, where Mg had 4 Te at 2.79 Å."]}, "run_times": {"this_property": ["Our DFT code, r²SCAN single point, 2 runs (8 atoms): 6 s (32 k-points) and 13 s (128 k-points) on 4 vCPUs (AMD EPYC).", "Our DFT code, r²SCAN single point with band energies, 3 runs (8 atoms): from 6 s (32 k-points, bands at 10 k-points) to 23 s (32 k-points, bands at 63 k-points) on 4 vCPUs, summing to 42 s.", "Our DFT code, HSE06 single point with band energies (8 atoms, 45 k-points, bands at 1 k-point): 48 s on 16 vCPUs (AMD EPYC).", "Our DFT code, r²SCAN DFPT Γ-point phonons, permittivity and Born charges with their ground state (8 atoms, 54 k-points, 250-point k-mesh for the density and further k-points of its own for the field's response): 3.9 min on 4 vCPUs (AMD EPYC 9R45).", "pydefect, finite-size charge corrections, 13 runs: 2 to 3 s each on 4 vCPUs, summing to 28 s.", "Its runs, timed or not, include those on the perfect crystal, and the semilocal search for the defect's structures."]}}